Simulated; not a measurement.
{"formula": "ScRhAu", "space_group": "P6_3/mmc", "property": "electric field gradients and quadrupole couplings", "method": {"name": "r²SCAN", "program": "dft", "known_error": "These runs use's own PAW data, which differ from the ground state's."}, "notes": ["The gradients are for atoms at rest. Vzz is the tensor's principal value of largest size. A coupling is the size of eQVzz/h, for the isotope's tabulated quadrupole moment Q (Stone, IAEA, INDC(NDS)-0833, 2021).", "Spin–orbit coupling is left out, which can move the gradients at and beside Au. In our tests it moved some heavy elements' by next to nothing, and Bi's in Bi₂Se₃ by over half."], "caution": "Some of these results are doubtful; see the notes after them.", "values": {"sites": {"Sc": {"Vzz_1e21_V_per_m2": 1.54, "asymmetry": 0.0, "isotope": "45Sc", "quadrupole_coupling_size_MHz": 8.19, "highest_NQR_line_MHz": 1.76}, "Rh": {"Vzz_1e21_V_per_m2": 7.74, "asymmetry": 0.0}, "Au": {"Vzz_1e21_V_per_m2": -9.44, "asymmetry": 0.0, "Vzz_axis": "along c (towards a neighbouring Au)", "isotope": "197Au", "quadrupole_coupling_size_MHz": 125, "highest_NQR_line_MHz": 62.5}}}, "structure": {"cell": {"a": 4.59, "c": 5.498}, "sites": [["Sc", "2c", "1/3", "2/3", 0.25], ["Rh", "2d", "1/3", "2/3", 0.75], ["Au", "2a", 0, 0, 0]], "relaxed_in": "r²SCAN", "starting_structure": "a calculated one from the Alexandria database"}, "ground_state": {"method": "r²SCAN", "program": "dft", "energy_above_hull_meV_per_atom": 90, "magnetic_order": "none"}, "notes_on_the_results": {"notes": ["By Löwdin's projections in the DFT code, Au's d orbitals hold 9.62 electrons, and dxy + dx²−y² − (dxz + dyz)/2 − dz² is +0.01, with z along the axis of Vzz. These counts move charge from anions to cations, so they compare only between sites with like neighbours, and to about 0.03 electron. A positive imbalance makes Vzz more positive, but uneven p orbitals, which aren't counted, often outweigh it.", "The gradient at Au is less sure than the known error says. Those of linear gold(I) were 11 to 38% too small, and those of square-planar gold(III) up to 1.9 mm/s off, most of all where the measured one is near zero.", "At Sc and Rh, a coarser mesh of k-points may change the gradient by up to a quarter, or by 0.04 × 10²¹ V/m² where it is small."]}, "run_times": {"this_property": ["r²SCAN single point with electric field gradients (6 atoms, 4,860 k-points): 54 s on 4 vCPUs (Intel Xeon).", "r²SCAN single point with electric field gradients on a coarser k-mesh as a check (6 atoms, 2,352 k-points): 26 s on 4 vCPUs (Intel Xeon).", "r²SCAN single point (6 atoms, 1,089 k-points): 23 s on 4 vCPUs (Intel Xeon).", "Together these used 6.9 vCPU-minutes."]}}